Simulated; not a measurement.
{"formula": "AsSO5", "space_group": "P-1", "property": "electronic permittivity and Born charges", "method": {"name": "HSE06 perturbation theory, with the ions held, on the structure from r²SCAN", "program": "dft", "known_error": "In our tests of HSE06 on 19 crystals without moments, the electronic permittivity was typically 2% from the measured one, and at worst 35% too low."}, "notes": ["The indices and the reflectance, at normal incidence, hold well below the gap and above the vibrations, and the polarisability is by Clausius and Mossotti's relation. A single permittivity is a mean over directions, and the single index and the reflectance follow from the mean electronic permittivity. The principal indices are listed lowest first, and the birefringence is their spread.", "Tensors have x along a and y in the plane of a and b, and a Born tensor is that of the atom at its site's listed position, with a row for each direction of the field. An element's sites are numbered in the structure's order.", "The remaining notes are on the crystal's structure and ground state.", "The gap in r²SCAN is typically 20 to 30% too narrow, by our tests."], "caution": "Some of these results are doubtful; see the notes after them.", "structure": {"cell": {"a": 5.069, "b": 5.497, "c": 6.893, "alpha": 107.24, "beta": 105.12, "gamma": 99.22}, "sites": [["As", "1a", 0, 0, 0], ["As", "1b", 0, 0, 0.5], ["S", "2i", 0.342, 0.665, 0.2579], ["O", "2i", 0.0966, 0.942, 0.7317], ["O", "2i", 0.1154, 0.6791, 0.3611], ["O", "2i", 0.3164, 0.389, 0.1416], ["O", "2i", 0.3223, 0.8189, 0.1153], ["O", "2i", 0.3799, 0.227, 0.5622]], "relaxed_in": "r²SCAN", "starting_structure": "a calculated one from the Alexandria database"}, "values": {"electronic_permittivity": 3.7, "refractive_index": 1.92, "principal_refractive_indices": [1.812, 1.866, 2.082], "birefringence": 0.271, "reflectance_below_the_gap": 0.1, "electronic_polarisability_Å3_per_formula_unit": 9.67, "electronic_permittivity_tensor": [[3.39, 0.03, -0.31], [0.03, 3.51, -0.16], [-0.31, -0.16, 4.19]], "born_charges_e": [{"site": "As1", "mean": 5.49, "tensor": [[3.62, -0.28, -0.67], [0.24, 5.82, -1.2], [-0.49, -0.9, 7.03]]}, {"site": "As2", "mean": 5.26, "tensor": [[6.23, 0.56, -0.8], [0.11, 4.21, 0.04], [0.83, 0.61, 5.32]]}, {"site": "S", "mean": 4.37, "tensor": [[4.11, -0.15, 1.34], [-0.5, 4.76, 0.79], [-0.93, -0.1, 4.25]]}, {"site": "O1", "mean": -2.07, "tensor": [[-1.38, -0.48, 1.03], [-0.27, -1.25, 0.93], [0.6, 0.95, -3.6]]}, {"site": "O2", "mean": -1.85, "tensor": [[-2.56, 0.37, 0.87], [0.52, -1.22, -0.28], [1.2, -0.3, -1.78]]}, {"site": "O3", "mean": -1.97, "tensor": [[-0.95, -0.1, -0.17], [-0.11, -3.39, -1.46], [0.09, -1.28, -1.58]]}, {"site": "O4", "mean": -1.83, "tensor": [[-1.42, 0.96, -0.79], [0.85, -2.52, 1.11], [-0.34, 1.06, -1.56]]}, {"site": "O5", "mean": -2.01, "tensor": [[-2.73, -0.75, -1.55], [-0.66, -1.39, -0.5], [-0.8, -0.18, -1.91]]}]}, "ground_state": {"method": "r²SCAN", "program": "dft", "energy_above_hull_meV_per_atom": 99, "magnetic_order": "none"}, "notes_on_the_results": {"notes": ["The structure's stability wasn't tested in HSE06. In r²SCAN a vibration at Γ is imaginary, at 81i cm⁻¹."]}, "run_times": {"this_property": ["HSE06 single point (14 atoms, 36 k-points): 13 s on 16 vCPUs (Intel Xeon).", "HSE06 DFPT permittivity and Born charges with their ground state (14 atoms, 36 k-points, further k-points of its own for the field's response): 2.9 min on 16 vCPUs (Intel Xeon).", "Together these used 50 vCPU-minutes."]}}